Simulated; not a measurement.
{"formula": "Tl2YUS4", "space_group": "P2/m", "property": "magnetic ground state among collinear orders", "method": {"name": "r²SCAN+rVV10", "program": "dft", "known_error": "On compounds of Ce, Yb and the actinides in our tests, it told rightly whether a magnet has a net moment or is an antiferromagnet in 29 of 41, and gave moments to 30 of 43 that have no magnetic order. Its competing phases and elements may have used any of our builds. Put on one zero, their energies agreed within 0.13 meV per atom in nine of ten, but about one magnetic run in fifty ended in another state."}, "notes": ["The moments are spins alone, and a site's is that within a sphere whose radius is about 0.4 of its atom's shortest bond.", "The values with spin–orbit coupling rest on a further run, with no atom moved and the spins started along c. All the others leave it out. A small change in an actinide's spin doesn't show that the coupling matters little.", "A partly filled 5f shell has several states in r²SCAN, and a calculation can end in one that is up to 0.1 eV per atom above the lowest, with another gap and another ranking of the magnetic orders.", "The moments on uranium are the spins alone, without the orbital moment, which opposes the spin and is usually as large or larger. The real moments on uranium, and their order, may be quite different, or they may vanish.", "r²SCAN puts the filled 5f levels of uranium too high and the empty ones too low, so the real gap may be much wider than r²SCAN's.", "With spin–orbit coupling a gap in r²SCAN+rVV10 is usually too narrow, so it needn't be nearer the real one than the gap without."], "caution": "Some of these results are doubtful; see the notes after them.", "structure": {"cell": {"a": 6.994, "b": 4.034, "c": 7.844, "beta": 107.25}, "sites": [["Tl", "1a", 0, 0, 0], ["Tl", "1e", 0.5, 0.5, 0], ["Y", "1f", 0, 0.5, 0.5], ["U", "1g", 0.5, 0, 0.5], ["S", "2m", 0.2294, 0, 0.7005], ["S", "2n", 0.2606, 0.5, 0.2966]], "relaxed_in": "r²SCAN+rVV10", "starting_structure": "a calculated one from the Alexandria database"}, "values": {"magnetic_order": "antiferromagnetic", "kind_of_order_is_decided_in_this_method": true, "net_moment_μB_per_formula_unit": 0.0, "site_moments_μB": {"U": [2.48, -2.48]}, "with_spin_orbit": {"sizes_of_spin_moments_μB": {"U": 2.3}}, "without_it_on_the_same_k_points": {"sizes_of_spin_moments_μB": {"U": 2.48}}, "list_of_orders": [{"order": "the ground state's order (spins opposed in none of the U–U pairs at 4.03 Å, all at 7.00 Å and all at 7.84 Å)", "energy_meV_per_magnetic_atom": -39}, {"order": "spins opposed in none of the U–U pairs at 4.03 Å, all at 7.00 Å and none at 7.84 Å", "energy_meV_per_magnetic_atom": -27}, {"order": "spins opposed in none of the U–U pairs at 4.03 Å, none at 7.00 Å and all at 7.84 Å", "energy_meV_per_magnetic_atom": -3.0}, {"order": "spins opposed in all of the U–U pairs at 4.03 Å, none at 7.00 Å and all at 7.84 Å", "energy_meV_per_magnetic_atom": -0.3}, {"order": "parallel spins", "energy_meV_per_magnetic_atom": 0}]}, "ground_state": {"method": "r²SCAN+rVV10", "program": "dft", "energy_above_hull_meV_per_atom": 33}, "notes_on_the_results": {"notes": ["By their coarse meshes of k-points, the list's energies can be several meV off.", "Spins are parallel out to 4.03 Å, and opposed in all of the U–U pairs at 6.99 Å and in all at 7.84 Å. The spins form alternating (1 0 −1) layers, 5.9 Å apart.", "This is the lowest state found from nine collinear starts. The list's distances and energies, per U, are from rougher runs with fewer k-points, on the structure relaxed from parallel spins. With the two compared states relaxed and with the full k-points, this state lies 3.9 meV per U below parallel spins. The list leaves out further states, from +0.1 up.", "The list's differences are far larger than the final runs', so its states probably have other fillings of the orbitals, and those differences aren't couplings of the spins."]}}